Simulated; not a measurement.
{"formula": "Pd3V2S8", "space_group": "P-3m1", "property": "Bader charges", "method": {"name": "r²SCAN+rVV10, with Bader's analysis of the density", "program": "our DFT code", "known_error": "In our tests on over 100 crystals, our DFT code's and VASP's mean charges of an element differed by 0.01 e in the median, and by about 0.3 e at most, in perchlorates, where our DFT code's match a calculation with all the electrons."}, "notes": ["Sites are numbered by element in the order of the structure's list, and are given only where an element's atoms differ by 0.05 e or more.", "A Bader charge is not an oxidation state: in a salt it's usually smaller, and in an alloy it also counts how the atoms share the space.", "Our own script averages the atoms' charges, and gives any maximum of the density on a bond between two like atoms of a non-metal or metalloid to those atoms."], "caution": "The crystal's structure or ground state is in some doubt; see the notes after the results.", "values": {"mean_charges_e": {"Pd": 0.37, "V": 1.55, "S": -0.53}, "charges_of_unlike_sites_e": {"S1": -0.64, "S2": -0.49}, "mean_basin_volumes_Å3": {"Pd": 16.8, "V": 9.4, "S": 26.8}}, "structure": {"cell": {"a": 7.235, "c": 6.352}, "sites": [["Pd", "3e", 0.5, 0, 0], ["V", "2d", "1/3", "2/3", 0.3119], ["S", "2d", "1/3", "2/3", 0.6331], ["S", "6i", 0.1716, 0.8284, 0.1852]], "relaxed_in": "r²SCAN+rVV10", "starting_structure": "a calculated one from the Open Quantum Materials Database"}, "ground_state": {"method": "r²SCAN+rVV10", "program": "our DFT code", "energy_above_hull_meV_per_atom": 53, "magnetic_order": "none"}, "notes_on_the_results": {"notes": ["The remaining notes are on the crystal's structure and ground state.", "At its size, the gap in r²SCAN+rVV10 is typically 20 to 40% too narrow, by our tests, and can be under half the real one."]}, "run_times": {"this_property": ["Our DFT code, r²SCAN+rVV10 single point with Bader charges (13 atoms, 150 k-points): 29 s on 4 vCPUs (AMD EPYC)."]}}